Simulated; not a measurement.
{"formula": "CoRuIr3", "space_group": "C2/m", "property": "Mössbauer parameters", "of": {"nucleus": "99Ru"}, "method": {"name": "r²SCAN", "program": "dft", "known_error": "In our tests its isomer shifts missed 11 measured ones by 0.06 mm/s on average, of a range of 1.9."}, "notes": ["The parameters are for atoms at rest. Velocities are for the γ ray of 89.4 keV. The coupling is eQVzz, for the excited level's tabulated quadrupole moment Q of +231 mb (Stone, IAEA, INDC(NDS)-0833, 2021).", "The hyperfine field rests on the calculated magnetic order, leaves out its orbital and dipolar parts, which can be as large, and isn't given as a value. In our tests on two oxides, with parallel spins, it was 0.9 and 2.9 times the measured one.", "The isomer shift is against Ru metal, from the density at the nucleus by a straight line that is fitted to the measured shifts of 11 sites. Four of those are complex ions, which we calculated in salts of our own choice. We haven't compared this nucleus's calculated couplings with measured ones.", "Spin–orbit coupling is left out, which can move the gradients at and beside Ir. In our tests it moved some heavy elements' by next to nothing, and Bi's in Bi₂Se₃ by over half.", "The gradients are those of the magnetic state, whose order, uneven filling of the orbitals or slight distortion can give a site a gradient or an asymmetry that the structure's symmetry forbids.", "The remaining notes are on the crystal's structure and ground state.", "r²SCAN puts the magnetic metals Cr, Fe and Co too low in energy beside many of their compounds, so one that has been made can seem unstable, most of all where that element is among its competing phases.", "r²SCAN can give a metal moments that are too large, or that the real one lacks, and can choose the wrong order."], "structure": {"cell": {"a": 9.774, "b": 2.705, "c": 10.23, "beta": 93.45}, "sites": [["Co", "4i", 0.1361, 0, 0.4853], ["Ru", "4i", 0.3329, 0, 0.0836], ["Ir", "4i", 0.0676, 0, 0.1177], ["Ir", "4i", 0.2649, 0, 0.7106], ["Ir", "4i", 0.4681, 0, 0.3261]], "relaxed_in": "r²SCAN", "starting_structure": "a calculated one from the Alexandria database"}, "values": {"sites": {"Ru": {"isomer_shift_mm_per_s": -0.13, "quadrupole_coupling_mm_per_s": 0.07, "Vzz_1e21_V_per_m2": 0.85, "asymmetry": 0.54, "Vzz_axis": "at 55° to its shortest bond (to Ir)", "contact_hyperfine_field_T": null}}}, "ground_state": {"method": "r²SCAN", "program": "dft", "energy_above_hull_meV_per_atom": 36, "magnetic_order": "ferromagnetic"}, "notes_on_the_results": {"notes": ["At Ru the calculation gives a contact hyperfine field of −2.5 T, counted as positive along the crystal's net spin moment.", "By Löwdin's projections, Ru's d orbitals hold 7.21 electrons, and dxy + dx²−y² − (dxz + dyz)/2 − dz² is +0.02, with z along the axis of Vzz. These counts move charge from anions to cations, so they compare only between sites with like neighbours, and to about 0.03 electron. A positive imbalance makes Vzz more positive, but uneven p orbitals, which aren't counted, often outweigh it."]}, "run_times": {"this_property": ["r²SCAN single point with electric field gradients, 2 runs (10 atoms, spin-polarised): 2.5 min (1,500 k-points) and 4.5 min (2,880 k-points) on 16 vCPUs (AMD EPYC).", "r²SCAN single point (10 atoms, 720 k-points, spin-polarised): 73 s on 16 vCPUs (AMD EPYC).", "Together these used 2.2 vCPU-hours."]}}